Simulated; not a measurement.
{"formula": "V12As7", "space_group": "P-6", "property": "relaxed structure and formation energy", "method": {"name": "r²SCAN", "program": "dft", "known_error": "On magnetic metals in our tests, it missed measured formation enthalpies by 0.08 eV per atom and volumes by 2% on average. Its competing phases and elements may have used any of our builds. Put on one zero, their energies agreed within 0.13 meV per atom in nine of ten, but about one magnetic run in fifty ended in another state."}, "notes": ["A learned potential took the relaxation's first steps, and DFT finished it. No distortion of lower symmetry was looked for, except any that an order of spins or orbitals brings, so the crystal may be unstable against one.", "The hull is built from a list of measured and predicted phases of these elements, in the same method. Most of those were relaxed by a learned potential and then loosely by DFT, which in a few left the potential's cell as it was.", "In our tests the cohesive energies of 22 transition metals missed by 0.4 eV per atom on average, and a compound carries its elements' errors in proportion.", "The states at the Fermi level are averaged over about 0.1 eV.", "A label such as V1 counts that element's sites, in the structure's order.", "The formation energy is relative to bcc V and black As (not its usual form).", "Our list of phases has no other structure of this formula, so none was compared.", "r²SCAN can give a metal moments that are too large, or that the real one lacks, and can choose the wrong order."], "structure": {"cell": {"a": 9.712, "c": 3.351}, "sites": [["V", "3j", 0.0097, 0.2623, 0], ["V", "3j", 0.1299, 0.6248, 0], ["V", "3k", 0.1949, 0.1947, 0.5], ["V", "3k", 0.5002, 0.1328, 0.5], ["As", "1a", 0, 0, 0], ["As", "3j", 0.4428, 0.2903, 0], ["As", "3k", 0.1717, 0.4613, 0.5]], "relaxed_in": "r²SCAN", "before_relaxation": {"source": "a guess, made by putting other elements into another crystal's structure, and relaxing or resizing it with learned potentials", "space_group": "P-6", "cell": {"a": 9.629, "c": 3.339}, "sites": [["V", "3j", 0.01, 0.2628, 0], ["V", "3j", 0.1269, 0.6238, 0], ["V", "3k", 0.1985, 0.1972, 0.5], ["V", "3k", 0.5037, 0.1302, 0.5], ["As", "1a", 0, 0, 0], ["As", "3j", 0.442, 0.2866, 0], ["As", "3k", 0.1714, 0.46, 0.5]]}}, "values": {"formation_energy_eV_per_atom": -0.55, "energy_above_hull_meV_per_atom": 44, "cohesive_energy_eV_per_atom": 4.56, "band_gap_eV": 0.0, "states_at_fermi_level_per_eV_per_atom": 0.49, "unenhanced_sommerfeld_coefficient_mJ_per_K2_per_mol_of_atoms": 1.15, "density_g_per_cm3": 6.89, "volume_Å3_per_atom": 14.41, "magnetic_order": "ferrimagnetic", "kind_of_order_is_decided_in_this_method": true, "net_moment_μB_per_formula_unit": 0.55, "dimensions_of_bonding": 3, "is_polar": false, "nearest_neighbours_Å": {"V–As": 2.44}, "neighbours": {"V1": "4 As (2 at 2.44, 1 at 2.50 and 1 at 2.55 Å) and 10 V at 2.68 to 3.35 Å", "V2": "5 As (2 at 2.46 and 3 at 2.48 Å) and 10 V at 3.03 to 3.35 Å", "V3": "5 As (2 at 2.53, 2 at 2.69 and 1 at 2.71 Å) and 11 V at 2.77 to 3.35 Å", "V4": "5 As (2 at 2.51, 2 at 2.57 and 1 at 2.62 Å) and 9 V (2 at 2.68 and 7 at 3.03 to 3.35 Å)", "As1": "9 V (3 at 2.50 and 6 at 2.53 Å)", "As2": "8 V at 2.48 to 2.69 Å", "As3": "8 V at 2.44 to 2.71 Å"}, "lowest_mixture_of_other_formulas": [{"formula": "V4As3", "space_group": "C2/m", "share_of_atoms": 0.663, "formation_energy_eV_per_atom": -0.629, "structure_is_from": "the Materials Project"}, {"formula": "V3As", "space_group": "Pm-3n", "share_of_atoms": 0.337, "formation_energy_eV_per_atom": -0.527, "structure_is_from": "the Materials Project"}], "energy_above_that_mixture_meV_per_atom": 44}, "notes_on_the_results": {"notes": ["Through its 4 As, V1 shares edges with 8 V, and corners with 13 V (V–As–V 87 to 138°). Through their 5 As, V2 and V4 each share edges with 10 V, and corners with 15 V (V–As–V 107 to 148°). Through its 5 As, V3 shares edges with 12 V, and corners with 13 V (V–As–V 107 to 148°).", "The relaxed crystal is itself among the listed phases, one built by analogy with a form of V₁₂P₇."]}, "run_times": {"relaxation_and_ground_state": ["The learned potential PET-OMat, first guess at the structure, which DFT may not use (19 atoms): 9 s on 4 vCPUs (Intel Xeon).", "r²SCAN single point, 2 runs (19 atoms, 63 k-points, spin-polarised): 7.7 to 8.4 min each on 4 vCPUs (Intel Xeon).", "r²SCAN single point, 10 runs (19 atoms, 192 k-points, spin-polarised, light settings): 3.1 to 14 min each on 16 vCPUs, summing to 74 min.", "r²SCAN single point, 6 runs (19 atoms, 192 k-points, spin-polarised, light settings): 3.5 to 11 min each on 32 vCPUs, summing to 42 min.", "r²SCAN relaxation, 3 runs (19 atoms, 176 k-points): from 34 s (7 steps) to 62 s (spin-polarised, 7 steps) on 16 vCPUs (Intel Xeon), summing to 2.2 min.", "r²SCAN single point (19 atoms, 192 k-points, light settings): 37 s on 4 vCPUs (Intel Xeon).", "r²SCAN single point, 61 runs: from 14 s to 2.5 min (both of those: 19 atoms, 192 k-points, spin-polarised, light settings) on 16 vCPUs, summing to 74 min.", "r²SCAN single point, with its SCF unconverged, 3 runs (19 atoms, 192 k-points, spin-polarised, light settings): 11 to 15 min each on 16 vCPUs (Intel Xeon), summing to 39 min.", "r²SCAN single point with band energies (19 atoms, 375 k-points, bands at 127 k-points, spin-polarised): 3.4 min on 16 vCPUs (Intel Xeon).", "Together these used 75 vCPU-hours."]}}